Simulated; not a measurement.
{"formula": "Sc2RuZn3", "space_group": "R-3m", "property": "Mössbauer parameters", "of": {"nucleus": "99Ru"}, "method": {"name": "r²SCAN", "program": "dft", "known_error": "In our tests its isomer shifts missed 11 measured ones by 0.06 mm/s on average, of a range of 1.9."}, "notes": ["The parameters are for atoms at rest. Velocities are for the γ ray of 89.4 keV. The coupling is eQVzz, for the excited level's tabulated quadrupole moment Q of +231 mb (Stone, IAEA, INDC(NDS)-0833, 2021).", "The isomer shift is against Ru metal, from the density at the nucleus by a straight line that is fitted to the measured shifts of 11 sites. Four of those are complex ions, which we calculated in salts of our own choice. We haven't compared this nucleus's calculated couplings with measured ones."], "structure": {"cell": {"a": 5.074, "c": 13.049}, "sites": [["Sc", "6c", 0, 0, 0.3729], ["Ru", "3a", 0, 0, 0], ["Zn", "9d", 0.5, 0, 0.5]], "relaxed_in": "r²SCAN", "starting_structure": "a calculated one from the Alexandria database"}, "values": {"sites": {"Ru": {"isomer_shift_mm_per_s": -0.24, "quadrupole_coupling_mm_per_s": 0.0, "Vzz_1e21_V_per_m2": -0.037, "asymmetry": 0, "Vzz_axis": "along c"}}}, "ground_state": {"method": "r²SCAN", "program": "dft", "energy_above_hull_meV_per_atom": 6, "magnetic_order": "none"}, "notes_on_the_results": {"notes": ["By Löwdin's projections, Ru's d orbitals hold 7.79 electrons, and dxy + dx²−y² − (dxz + dyz)/2 − dz² is +0.07, with z along the axis of Vzz. These counts move charge from anions to cations, so they compare only between sites with like neighbours, and to about 0.03 electron. A positive imbalance makes Vzz more positive, but uneven p orbitals, which aren't counted, often outweigh it."]}, "run_times": {"this_property": ["r²SCAN single point with electric field gradients (6 atoms, 16×16×16 k-mesh): 15 s on 16 vCPUs (AMD EPYC).", "r²SCAN single point with electric field gradients (6 atoms, 2,000 k-points): 20 s on 4 vCPUs (AMD EPYC).", "r²SCAN single point (6 atoms, 1,024 k-points): 18 s on 4 vCPUs (AMD EPYC).", "Together these used 6.5 vCPU-minutes."]}}